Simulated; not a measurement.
{"material": "amorphous SiO₂/largely crystalline HfO₂ with an oxide layer of Ra", "family": "dipole layers between amorphous silica and largely crystalline hafnia", "design": {"dopant": "Ra", "codopant": null, "share": 50}, "added_cations_1e14_per_cm2": {"Ra": 7.26}, "method": "Learned potentials made this structure. NEP89 quenched the two films, and PET-MAD relaxed them, and then, with every mass set to 25 u, melted the middle of the stack at 5000 K, held it at 3200 K for 4.5 ps, cooled it to 1400 K in 9 ps and then to 100 K, and relaxed it. r²SCAN at 500 eV (PAW, Γ point, dipole correction) then relaxed it for up to 12 steps, towards 0.12 eV/Å. Atoms tagged 0 stayed where the potentials put them, and those tagged 2 moved as one body. The undoped stacks' and crystalline oxides' values were calculated beforehand in the DFT code, with the same PAW files. A threshold shift is the vacuum step of a blank, which is the same stack with a layer of HfO₂, less this stack's.", "check_against_measurements": "This method missed its check: for six elements, differences between mean shifts were 0.32 V off, where 0.25 was allowed and predicting no change gives 0.44. That supports a large change's direction, and not its size. The other quantities are unchecked. No measured shift was compared for Ra.", "limits": "There is no silicon channel, gate metal or fixed charge, and the layer was put at the interface by hand. The potentials have no explicit long-range electrostatics. PET-MAD's energies favour large dipoles more than r²SCAN's do, so it probably exaggerates differences between layers. The slab's free faces can set its gap. The melt's height is fixed by an assumed volume for each oxide, which the added thickness mostly repeats.", "note": "This is one small glass. Its step scatters from glass to glass by 0.6 to 1.2 V, depending on the layer, so only the mean of many is a prediction. A state's shares are as the DFT code divides it among the atoms, and another division would give other shares.", "zero_of_the_shifts": "The blank only adds HfO₂ to HfO₂, which should shift nothing, yet its vacuum step lies 0.26 ± 0.05 V from that of the stack with no layer, for an unknown cause. So the zero of these shifts is unsure by about that much, and those from the blank were mostly more negative than the measured ones.", "threshold_shift_of_all_cells_V": {"mean": -1.057, "standard_error": 0.083, "cells": 127, "mean_from_the_stack_with_no_layer": -0.793}, "r2SCAN": {"vacuum_step_hafnia_less_silica_eV": -1.891, "slab_gap_eV": 3.236, "highest_filled_state_shares": {"Si": 0.05, "O": 0.92, "Hf": 0.0, "Ra": 0.03}, "lowest_empty_state_shares": {"Si": 0.0, "O": 0.4, "Hf": 0.58, "Ra": 0.02}, "threshold_shift_V": 0.486, "largest_force_left_eV_per_angstrom": 0.119, "dopants": {"Ra": {"effective_coordination_number": 6.53, "oxygen_bond_angstrom": 2.85, "share_of_its_oxygens_on_Si": 0.46, "share_of_its_oxygens_on_Hf": 0.66}}, "Si_O_Si_bridges": 42, "oxygens_on_one_Si": 12, "O_O_bonds": 0}, "structure_from_the_learned_potentials": {"cell_angstrom": [10.5, 10.5, 30.0], "elements": "Si O Si O O Si Si O Si O O O O Si O Si O O O O Si O Si O O Si Si Si O O O O Si O O Si O O O Si O O O Si O Si O O O O O O O Si Si O O O O O O O Si Si Si O Si O O Si O O O Hf O O O Hf Hf O Hf O O O O O O O O O O Hf O O O Hf O O O Hf O O O O O Hf O O O Hf O Hf O Hf Hf O Hf O O O O O Hf Hf O Hf Hf O O O Hf O Hf Hf O O Hf O O O Hf O Hf Hf O Ra Ra Ra O Ra Ra O O Ra O Ra O O O Ra", "tags": "0000110001101111111110100001111010101101010011010100110011100000000011001221112122121221222111111121221122212212212212111222111122122112212221111111111111111111", "positions_angstrom": [[4.75, 7.036, 8.679], [2.42, 5.132, 5.933], [0.911, 1.338, 6.198], [9.968, 1.146, 5.429], [8.44, 9.048, 11.384], [7.426, 5.716, 9.363], [4.015, 5.354, 6.31], [6.361, 6.863, 8.889], [9.177, 10.267, 5.862], [10.238, 8.369, 9.76], [6.222, 2.742, 12.06], [8.077, 5.046, 8.031], [4.795, 4.642, 13.329], [4.869, 3.046, 12.9], [6.839, 4.373, 10.135], [9.822, 9.624, 10.689], [2.716, 4.726, 10.571], [9.813, 7.217, 12.64], [0.13, 5.099, 15.688], [2.216, 8.844, 9.32], [1.592, 4.658, 9.486], [4.184, 5.686, 7.919], [3.667, 9.362, 10.02], [8.884, 2.545, 8.143], [4.571, 6.675, 5.522], [6.017, 2.934, 6.285], [1.333, 4.062, 6.526], [7.191, 2.932, 10.756], [3.52, 2.454, 12.213], [10.339, 5.762, 18.539], [4.601, 0.188, 9.398], [9.097, 10.41, 7.502], [10.221, 3.474, 11.654], [2.568, 8.235, 5.542], [3.449, 9.61, 11.571], [8.727, 3.839, 7.17], [0.477, 9.892, 11.785], [6.88, 1.594, 9.878], [7.56, 3.459, 6.081], [8.465, 7.392, 11.786], [10.188, 4.301, 6.533], [8.699, 2.864, 11.437], [1.618, 2.688, 5.692], [0.97, 7.788, 8.894], [1.158, 6.231, 9.148], [0.945, 9.95, 13.335], [4.386, 8.223, 7.618], [0.81, 2.392, 12.19], [6.209, 0.022, 7.537], [9.656, 0.554, 9.9], [0.701, 8.116, 7.36], [10.209, 9.089, 5.341], [0.187, 4.102, 10.25], [2.157, 2.247, 13.102], [6.171, 10.5, 5.907], [0.667, 1.459, 7.797], [8.397, 6.438, 10.438], [2.349, 3.163, 14.424], [4.328, 7.775, 10.057], [5.818, 1.536, 5.446], [7.659, 10.104, 5.332], [1.819, 3.884, 8.048], [4.148, 8.184, 5.996], [5.887, 1.155, 8.647], [1.2, 8.951, 6.056], [4.926, 4.071, 5.893], [9.696, 1.158, 8.388], [5.078, 9.391, 5.406], [10.162, 4.478, 12.968], [9.66, 4.405, 14.545], [1.77, 10.483, 6.067], [5.759, 2.565, 7.856], [2.943, 5.147, 16.383], [4.23, 2.568, 24.244], [0.23, 9.572, 22.656], [7.038, 6.111, 18.696], [4.155, 2.527, 17.16], [6.078, 9.452, 20.447], [6.896, 7.818, 23.141], [5.762, 4.774, 15.872], [4.232, 6.066, 24.243], [3.087, 0.818, 24.666], [9.593, 1.124, 20.573], [5.529, 7.816, 24.614], [4.259, 8.689, 20.196], [0.232, 6.07, 22.656], [5.48, 9.57, 22.657], [6.942, 4.227, 20.95], [0.277, 4.318, 24.611], [8.006, 2.568, 22.852], [8.008, 6.068, 22.851], [2.617, 9.789, 20.259], [6.843, 7.702, 21.045], [6.656, 0.863, 21.042], [7.143, 7.041, 12.688], [7.857, 6.097, 20.4], [9.533, 7.326, 20.504], [1.079, 3.034, 18.449], [8.336, 4.318, 24.664], [0.834, 6.164, 20.301], [5.477, 2.569, 22.657], [3.088, 7.819, 24.665], [3.482, 9.985, 16.422], [0.857, 9.72, 19.204], [0.227, 2.567, 22.653], [9.482, 2.567, 24.24], [3.086, 4.319, 24.668], [1.792, 1.003, 21.053], [5.528, 4.317, 24.613], [9.484, 9.567, 24.244], [9.419, 3.838, 20.306], [9.481, 6.067, 24.241], [0.28, 0.819, 24.613], [6.29, 5.885, 14.138], [1.645, 4.318, 23.14], [2.758, 9.569, 22.854], [4.081, 3.697, 15.59], [5.48, 6.068, 22.656], [6.483, 0.65, 16.373], [3.705, 0.651, 19.212], [1.57, 4.296, 21.01], [8.338, 0.82, 24.668], [4.232, 9.568, 24.242], [6.895, 0.818, 23.142], [1.556, 7.97, 20.983], [4.675, 0.577, 17.399], [9.939, 9.382, 20.536], [8.24, 5.276, 14.638], [2.755, 2.569, 22.855], [2.759, 6.067, 22.854], [7.979, 2.404, 20.564], [5.528, 0.82, 24.615], [1.644, 0.817, 23.139], [1.298, 4.849, 17.514], [5.066, 2.273, 14.318], [8.007, 9.568, 22.86], [1.647, 7.818, 23.139], [7.6, 1.97, 18.665], [8.338, 7.815, 24.667], [0.279, 7.819, 24.612], [6.894, 4.318, 23.139], [2.345, 5.852, 18.953], [7.748, 0.105, 17.865], [0.529, 2.606, 20.41], [8.174, 9.565, 19.62], [4.2, 3.274, 20.296], [7.944, 1.12, 13.982], [4.644, 7.052, 17.545], [10.148, 10.283, 14.246], [9.666, 7.817, 15.209], [1.028, 0.786, 16.646], [5.529, 7.398, 15.004], [1.694, 8.654, 13.942], [4.399, 9.614, 13.819], [2.03, 0.695, 13.624], [7.955, 4.17, 17.238], [5.944, 9.695, 18.41], [9.234, 10.056, 16.805], [9.356, 2.902, 15.036], [2.021, 6.479, 12.311]]}, "structure_after_r2SCAN": {"cell_angstrom": [10.5, 10.5, 30.0], "elements": "Si O Si O O Si Si O Si O O O O Si O Si O O O O Si O Si O O Si Si Si O O O O Si O O Si O O O Si O O O Si O Si O O O O O O O Si Si O O O O O O O Si Si Si O Si O O Si O O O Hf O O O Hf Hf O Hf O O O O O O O O O O Hf O O O Hf O O O Hf O O O O O Hf O O O Hf O Hf O Hf Hf O Hf O O O O O Hf Hf O Hf Hf O O O Hf O Hf Hf O O Hf O O O Hf O Hf Hf O Ra Ra Ra O Ra Ra O O Ra O Ra O O O Ra", "tags": "0000110001101111111110100001111010101101010011010100110011100000000011001221112122121221222111111121221122212212212212111222111122122112212221111111111111111111", "positions_angstrom": [[4.75, 7.036, 8.679], [2.42, 5.132, 5.933], [0.911, 1.338, 6.198], [9.968, 1.146, 5.429], [8.406, 9.083, 11.304], [7.427, 5.723, 9.357], [4.015, 5.354, 6.31], [6.361, 6.863, 8.889], [9.177, 10.267, 5.862], [10.209, 8.36, 9.707], [6.15, 2.784, 12.02], [8.077, 5.046, 8.031], [4.69, 4.787, 13.117], [4.773, 3.174, 12.794], [6.794, 4.393, 10.105], [9.804, 9.615, 10.638], [2.633, 4.672, 10.608], [9.73, 7.289, 12.634], [-0.097, 5.118, 15.544], [2.202, 8.852, 9.316], [1.549, 4.646, 9.489], [4.184, 5.686, 7.919], [3.666, 9.37, 10.007], [8.884, 2.545, 8.143], [4.571, 6.675, 5.522], [6.017, 2.934, 6.285], [1.333, 4.062, 6.526], [7.139, 2.958, 10.734], [3.47, 2.472, 12.12], [10.079, 6.045, 18.201], [4.587, 0.187, 9.369], [9.097, 10.41, 7.502], [10.135, 3.539, 11.564], [2.568, 8.235, 5.542], [3.451, 9.59, 11.557], [8.727, 3.839, 7.17], [0.527, 9.839, 11.666], [6.86, 1.598, 9.874], [7.56, 3.459, 6.081], [8.409, 7.437, 11.75], [10.188, 4.301, 6.533], [8.642, 2.864, 11.377], [1.618, 2.688, 5.692], [0.97, 7.788, 8.894], [1.206, 6.246, 9.15], [0.869, 10.001, 13.235], [4.386, 8.223, 7.618], [0.747, 2.47, 12.047], [6.209, 0.022, 7.537], [9.646, 0.562, 9.886], [0.701, 8.116, 7.36], [10.209, 9.089, 5.341], [0.081, 4.143, 10.138], [2.076, 2.316, 12.962], [6.171, 10.5, 5.907], [0.667, 1.459, 7.797], [8.404, 6.442, 10.421], [2.207, 3.222, 14.301], [4.288, 7.757, 10.044], [5.818, 1.536, 5.446], [7.659, 10.104, 5.332], [1.819, 3.884, 8.048], [4.148, 8.184, 5.996], [5.887, 1.155, 8.647], [1.2, 8.951, 6.056], [4.926, 4.071, 5.893], [9.696, 1.158, 8.388], [5.078, 9.391, 5.406], [10.02, 4.554, 12.842], [9.429, 4.481, 14.372], [1.77, 10.483, 6.067], [5.759, 2.565, 7.856], [2.684, 5.3, 16.215], [3.674, 2.787, 23.995], [-0.326, 9.791, 22.406], [6.654, 6.325, 18.472], [3.797, 2.744, 17.104], [5.523, 9.661, 20.174], [6.34, 8.037, 22.892], [5.52, 4.96, 15.744], [3.676, 6.286, 23.994], [2.531, 1.038, 24.417], [9.069, 1.346, 20.346], [4.973, 8.036, 24.364], [3.73, 8.802, 19.975], [-0.324, 6.289, 22.406], [4.924, 9.79, 22.408], [6.438, 4.44, 20.723], [-0.279, 4.537, 24.361], [7.45, 2.787, 22.603], [7.452, 6.288, 22.601], [2.143, 9.982, 20.033], [6.346, 7.935, 20.803], [6.16, 1.064, 20.798], [7.028, 7.136, 12.555], [7.374, 6.321, 20.191], [9.073, 7.508, 20.206], [0.711, 3.208, 18.25], [7.78, 4.537, 24.414], [0.434, 6.373, 20.005], [4.921, 2.788, 22.408], [2.532, 8.038, 24.416], [2.965, 10.24, 16.425], [0.404, 9.909, 18.943], [-0.329, 2.786, 22.404], [8.926, 2.786, 23.991], [2.53, 4.538, 24.419], [1.257, 1.197, 20.805], [4.972, 4.536, 24.364], [8.928, 9.786, 23.995], [8.892, 4.032, 19.936], [8.925, 6.286, 23.992], [-0.276, 1.038, 24.363], [6.128, 6.034, 13.991], [1.089, 4.538, 22.89], [2.202, 9.788, 22.604], [3.88, 3.853, 15.478], [4.924, 6.287, 22.407], [5.932, 0.703, 16.153], [3.493, 0.829, 19.261], [1.008, 4.497, 20.788], [7.782, 1.039, 24.419], [3.676, 9.788, 23.993], [6.339, 1.037, 22.893], [1.046, 8.193, 20.759], [4.232, 0.773, 17.329], [9.464, 9.573, 20.252], [8.06, 5.412, 14.5], [2.199, 2.788, 22.606], [2.203, 6.286, 22.604], [7.442, 2.599, 20.268], [4.972, 1.039, 24.366], [1.088, 1.037, 22.889], [1.044, 4.988, 17.304], [4.932, 2.472, 14.25], [7.451, 9.788, 22.61], [1.091, 8.037, 22.89], [7.1, 2.153, 18.375], [7.782, 8.035, 24.418], [-0.277, 8.039, 24.362], [6.338, 4.537, 22.89], [2.037, 5.974, 18.82], [7.267, 0.27, 17.589], [0.011, 2.809, 20.144], [7.719, 9.766, 19.361], [3.652, 3.502, 20.004], [7.703, 1.045, 13.881], [4.322, 7.235, 17.317], [10.024, 10.368, 14.032], [9.695, 7.914, 15.172], [0.594, 1.157, 16.185], [5.341, 7.556, 14.81], [1.594, 8.739, 13.923], [4.248, 9.841, 13.915], [1.918, 0.773, 13.503], [7.773, 4.407, 17.061], [5.489, 9.77, 18.171], [8.715, 10.349, 16.447], [9.087, 2.979, 14.852], [2.082, 6.836, 12.031]]}, "run_times": ["melt and quench of 2 cells with the learned potential PET-MAD, 64 runs (160 atoms): 1,939 to 7,159 s each on 4 vCPUs (AMD EPYC, Intel Xeon).", "r²SCAN relaxation, 127 runs (160 atoms): 325 to 2,593 s each on 16 vCPUs (AMD EPYC, Intel Xeon).", "HSE06 single point, 4 runs (160 atoms): 514 to 801 s each on 16 vCPUs (AMD EPYC, Intel Xeon)."]}